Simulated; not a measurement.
{"formula": "Bi2V3(PO4)6", "space_group": "P1", "property": "orbital make-up of the electronic states", "method": {"name": "r²SCAN+U (U = 1 eV on V), with Löwdin's projections of the states", "program": "our DFT code", "known_error": "In our tests on eleven compounds of Cr to Ni, VASP's U, which acts on other orbitals than our DFT code's, gave the d states 1 to 9 points more of the valence edge, in one made the lowest empty state another band's, and moved the d states' centre up by up to 0.4 eV and the anion's p down by up to 0.6 in the five where those were compared, while another choice of orbitals often changes a share by 10 to 60% of itself."}, "notes": ["Our DFT code projects the states on free atoms' orbitals, made orthogonal by Löwdin's method, and our own script averages over energy, so counts and shares are approximate.", "A shell's centre is the mean energy of the middle 80% of its filled states, over all its element's atoms, and its marks are the means around their 10% and 90% points. Its count includes its share of the bonds, so a formally empty shell has one too.", "What a shell has below the lowest energy that is counted, as in the 2s bands of N, O and F, is left out, so its count can be short.", "Energies are from the valence-band top, and states are counted down to −12 eV, or −17 for Bi 6s. A shell may have gaps between its marks, so its centre is a mean and needn't be a level. Weight in a distant band can pull a mark far out, and the centre too.", "The U lowers the filled states of the shell that it acts on and raises the empty ones, so these figures depend on its size.", "The shares of the highest filled and the lowest empty state are means over any states that are degenerate with them. Those within 0.3 eV can differ, since a flatter band nearby can outweigh that state.", "The rest of the states lies in shells that aren't named, such as most elements' outer s, or in no orbital, as between the atoms. Most metals' empty p shells aren't projected on, so their neighbours' counts and shares take in part of that weight.", "These states are calculated without spin–orbit coupling, which would split Bi 6p.", "The remaining notes are on the crystal's structure and ground state.", "In our tests on oxides, the gap in r²SCAN with a U missed measured ones by 0.5 eV on average, and was about as often too wide as too narrow.", "r²SCAN+U can choose the wrong magnetic order, or give one to a crystal that really has none.", "With a U, an order of the d orbitals can distort a crystal far more than it really does."], "caution": "The crystal's structure or ground state is in some doubt; see the notes after the results.", "structure": {"cell": {"a": 8.376, "b": 8.407, "c": 8.899, "alpha": 62.23, "beta": 62.16, "gamma": 60.17}, "sites": [["Bi", "1a", 0, 0, 0], ["Bi", "1a", 0.4805, 0.4729, 0.5691], ["V", "1a", 0.1564, 0.1446, 0.5477], ["V", "1a", 0.6448, 0.6329, 0.083], ["V", "1a", 0.842, 0.836, 0.4798], ["P", "1a", 0.0192, 0.4528, 0.7627], ["P", "1a", 0.2285, 0.9282, 0.2634], ["P", "1a", 0.4601, 0.7545, 0.769], ["P", "1a", 0.5787, 0.2228, 0.263], ["P", "1a", 0.7615, 0.0124, 0.7667], ["P", "1a", 0.9431, 0.5786, 0.2568], ["O", "1a", 0.022, 0.3955, 0.3912], ["O", "1a", 0.0807, 0.6579, 0.085], ["O", "1a", 0.094, 0.8073, 0.3446], ["O", "1a", 0.1003, 0.2488, 0.7469], ["O", "1a", 0.1845, 0.0125, 0.4028], ["O", "1a", 0.1862, 0.5078, 0.7264], ["O", "1a", 0.1911, 0.0642, 0.0879], ["O", "1a", 0.2547, 0.8933, 0.761], ["O", "1a", 0.3979, 0.1818, 0.4017], ["O", "1a", 0.4337, 0.7754, 0.2465], ["O", "1a", 0.4853, 0.7087, 0.9469], ["O", "1a", 0.5115, 0.5689, 0.7371], ["O", "1a", 0.5452, 0.4275, 0.248], ["O", "1a", 0.5777, 0.1778, 0.7273], ["O", "1a", 0.5898, 0.8678, 0.6217], ["O", "1a", 0.6499, 0.186, 0.0885], ["O", "1a", 0.716, 0.8652, 0.9472], ["O", "1a", 0.752, 0.0887, 0.3454], ["O", "1a", 0.7935, 0.5494, 0.2229], ["O", "1a", 0.8109, 0.748, 0.3424], ["O", "1a", 0.8699, 0.4629, 0.9437], ["O", "1a", 0.8754, 0.909, 0.6232], ["O", "1a", 0.9025, 0.0916, 0.7506], ["O", "1a", 0.9175, 0.5839, 0.6189]], "relaxed_in": "r²SCAN+U (U = 1 eV on V)", "starting_structure": "a calculated one from the Alexandria database"}, "values": {"filled_shells": {"Bi 6s": {"electrons_per_atom": 1.9, "centre_eV": -9.16, "lower_mark_eV": -11.7, "upper_mark_eV": -2.3}, "Bi 6p": {"electrons_per_atom": 1.2, "centre_eV": -5.35, "lower_mark_eV": -8.0, "upper_mark_eV": -2.6}, "V 3d": {"electrons_per_atom": 2.9, "centre_eV": -3.83, "lower_mark_eV": -8.1, "upper_mark_eV": -0.1}, "P 3p": {"electrons_per_atom": 1.0, "centre_eV": -6.19, "lower_mark_eV": -7.8, "upper_mark_eV": -3.3}, "O 2p": {"electrons_per_atom": 5.0, "centre_eV": -4.03, "lower_mark_eV": -7.7, "upper_mark_eV": -1.6}}, "shares_within_0.3_eV_of_the_valence_band_top_percent": {"V 3d": 69, "O 2p": 27, "P 3p": 1, "Bi 6p": 1, "the rest": 2}, "shares_within_0.3_eV_of_the_conduction_band_bottom_percent": {"V 3d": 73, "O 2p": 22, "P 3p": 1, "the rest": 3}, "shares_of_the_highest_filled_state_percent": {"V 3d": 67, "O 2p": 28, "P 3p": 1, "Bi 6s": 1, "Bi 6p": 1, "the rest": 2}, "shares_of_the_lowest_empty_state_percent": {"V 3d": 76, "O 2p": 18, "P 3p": 2, "Bi 6p": 1, "the rest": 3}, "other_spins_edge_below_the_valence_band_top_eV": 1.11, "other_spins_edge_above_the_conduction_band_bottom_eV": 0.16, "top_and_bottom_have_opposite_spins": false}, "ground_state": {"method": "r²SCAN+U", "program": "our DFT code", "energy_above_hull_meV_per_atom": 68, "magnetic_order": "ferromagnetic", "kind_of_order_is_decided_in_this_method": false}, "notes_on_the_results": {"notes": ["The remaining notes are on the crystal's structure and ground state.", "The crystal's relaxation began in space group R3 with 35 atoms in the primitive cell, and didn't keep that symmetry.", "The magnetic order is undecided, since the lowest states are too close to rank with confidence.", "The gap depends on the order: in r²SCAN+U and on the same k-points, another state, with opposed spins and no net moment, has a gap that is 0.06 eV wider.", "The electrons with a U may settle in several states, and this is the lowest that a search found in this cell."]}, "run_times": {"this_property": ["Our DFT code, r²SCAN+U single point with density of states (35 atoms, 100 k-points, 8×8×8 k-mesh for the density of states, spin-polarised): 12 min on 16 vCPUs (AMD EPYC)."]}}